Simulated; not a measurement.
{"formula": "Eu5Pt4", "space_group": "Pnma", "property": "electric field gradients and quadrupole couplings", "method": {"name": "r²SCAN", "program": "dft", "known_error": "These runs use the DFT code's usual PAW data, as the ground state did."}, "notes": ["The gradients are for atoms at rest. Vzz is the tensor's principal value of largest size. A coupling is the size of eQVzz/h, for the isotope's tabulated quadrupole moment Q (Stone, IAEA, INDC(NDS)-0833, 2021). A site's number counts its element's sites in the structure's order.", "Spin–orbit coupling is left out, which can move the gradients at and beside Eu and Pt. In our tests it moved some heavy elements' by next to nothing, and Bi's in Bi₂Se₃ by over half.", "We haven't compared a gradient at Eu with measurement, so the known error doesn't cover it.", "The gradients are those of the magnetic state, whose order, uneven filling of the orbitals or slight distortion can give a site a gradient or an asymmetry that the structure's symmetry forbids. Where it makes a site's atoms differ, the largest is given. An NQR line leaves out the hyperfine field of that order, which would split it.", "The remaining notes are on the crystal's structure and ground state.", "r²SCAN puts Eu's filled 4f levels too high, which narrows the gap of a compound of divalent Eu or closes it, and its volume can be 5% too small.", "r²SCAN can choose the wrong magnetic order in a metal."], "caution": "Some of these results are doubtful; see the notes after them.", "structure": {"cell": {"a": 7.68, "b": 15.058, "c": 7.881}, "sites": [["Eu", "4c", 0.1703, 0.25, 0.0103], ["Eu", "8d", -0.0091, 0.0965, 0.3203], ["Eu", "8d", 0.1665, 0.6213, 0.1707], ["Pt", "4c", 0.0394, 0.25, 0.612], ["Pt", "4c", 0.2904, 0.25, 0.3657], ["Pt", "8d", 0.1676, 0.0414, 0.9693]], "relaxed_in": "r²SCAN", "starting_structure": "a calculated one from the Materials Project"}, "values": {"sites": {"Eu1": {"Vzz_1e21_V_per_m2": -2.5, "asymmetry": 0.04, "isotope": "151Eu", "quadrupole_coupling_size_MHz": 54.6, "highest_NQR_line_MHz": 16.4}, "Eu2": {"Vzz_1e21_V_per_m2": 3.28, "asymmetry": 0.71, "isotope": "151Eu", "quadrupole_coupling_size_MHz": 71.6, "highest_NQR_line_MHz": 19.8}, "Eu3": {"Vzz_1e21_V_per_m2": 4.39, "asymmetry": 0.3, "isotope": "151Eu", "quadrupole_coupling_size_MHz": 95.8, "highest_NQR_line_MHz": 28.3}, "Pt1": {"Vzz_1e21_V_per_m2": -21.5, "asymmetry": 0.3, "Vzz_axis": "towards a neighbouring Pt"}, "Pt2": {"Vzz_1e21_V_per_m2": -19.0, "asymmetry": 0.57, "Vzz_axis": "towards a neighbouring Pt"}, "Pt3": {"Vzz_1e21_V_per_m2": -14.7, "asymmetry": 0.99}}}, "ground_state": {"method": "r²SCAN", "program": "dft", "energy_above_hull_meV_per_atom": 0, "magnetic_order": "ferromagnetic"}, "notes_on_the_results": {"notes": ["By Löwdin's projections in the DFT code, Pt1's d orbitals hold 9.09 electrons, and dxy + dx²−y² − (dxz + dyz)/2 − dz² is +0.04, with z along the axis of Vzz; Pt2's d orbitals hold 9.11 electrons, and dxy + dx²−y² − (dxz + dyz)/2 − dz² is +0.02, with z along the axis of Vzz; Pt3's d orbitals hold 9.11 electrons, and dxy + dx²−y² − (dxz + dyz)/2 − dz² is +0.02, with z along the axis of Vzz. These counts move charge from anions to cations, so they compare only between sites with like neighbours, and to about 0.03 electron. A positive imbalance makes Vzz more positive, but uneven p orbitals, which aren't counted, often outweigh it.", "The gradient at Pt1, Pt2 and Pt3 is what is left of large parts that cancel.", "At Eu1, Eu2 and Eu3, a coarser mesh of k-points may change the gradient by up to a quarter, or by 0.04 × 10²¹ V/m² where it is small.", "We haven't compared a gradient at Pt1, Pt2 and Pt3 with measurement, so the known error doesn't cover it.", "Where the asymmetry is near 1, Vzz's sign and axis say little."]}, "run_times": {"this_property": ["r²SCAN single point with electric field gradients (36 atoms, 144 k-points, spin-polarised): 10 min on 16 vCPUs (Intel Xeon).", "r²SCAN single point with electric field gradients on a coarser k-mesh as a check (36 atoms, 64 k-points, spin-polarised): 3.0 min on 16 vCPUs (Intel Xeon).", "r²SCAN single point (36 atoms, 100 k-points, spin-polarised): 15 min on 16 vCPUs (Intel Xeon).", "Together these used 7.4 vCPU-hours."]}}